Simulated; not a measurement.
{"formula": "Nb6VSn", "space_group": "Pm-3", "property": "Bader charges", "method": {"name": "r²SCAN, with Bader's analysis of the density", "program": "our DFT code", "known_error": "In our tests on over 100 crystals, our DFT code's and VASP's mean charges of an element differed by 0.01 e in the median, and by about 0.3 e at most, in perchlorates, where our DFT code's match a calculation with all the electrons."}, "notes": ["A Bader charge is not an oxidation state: in a salt it's usually smaller, and in an alloy it also counts how the atoms share the space.", "Our own script averages the atoms' charges, and gives any maximum of the density on a bond between two like atoms of a non-metal or metalloid to those atoms.", "Electrons between the atoms, as in an electride, count as an atom's unless the density has a maximum there.", "The values leave out spin–orbit coupling.", "The remaining notes are on the crystal's structure and ground state.", "r²SCAN can give a metal moments that are too large, or that the real one lacks, and can choose the wrong order."], "structure": {"cell": {"a": 5.237}, "sites": [["Nb", "6f", 0.2401, 0, 0.5], ["V", "1a", 0, 0, 0], ["Sn", "1b", 0.5, 0.5, 0.5]], "relaxed_in": "r²SCAN", "starting_structure": "a calculated one from the Alexandria database"}, "values": {"mean_charges_e": {"Nb": 0.15, "V": 0.2, "Sn": -1.09}, "mean_basin_volumes_Å3": {"Nb": 17.8, "V": 14.2, "Sn": 22.5}}, "ground_state": {"method": "r²SCAN", "program": "our DFT code", "energy_above_hull_meV_per_atom": 6, "magnetic_order": "ferromagnetic"}, "run_times": {"this_property": ["Our DFT code, r²SCAN single point with Bader charges (8 atoms, 1,024 k-points, spin-polarised): 72 s on 4 vCPUs (AMD EPYC)."]}}